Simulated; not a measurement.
{"formula": "Y5NiCu4", "space_group": "P4/mmm", "property": "relaxed structure and formation energy", "method": {"name": "r²SCAN", "program": "dft", "known_error": "On alloys and other crystals with few anions or none in our tests, it missed measured formation enthalpies by 0.05 eV per atom and volumes by 1.5% on average. Its competing phases and elements may have used any of our builds. Put on one zero, their energies agreed within 0.13 meV per atom in nine of ten, but about one magnetic run in fifty ended in another state."}, "notes": ["A learned potential took the relaxation's first steps, and DFT finished it. No distortion of lower symmetry was looked for, except any that an order of spins or orbitals brings, so the crystal may be unstable against one.", "The hull is built from a list of measured and predicted phases of these elements, in the same method. Most of those were relaxed by a learned potential and then loosely by DFT, which in a few left the potential's cell as it was.", "In our tests the cohesive energies of 22 transition metals missed by 0.4 eV per atom on average, and a compound carries its elements' errors in proportion.", "The states at the Fermi level are averaged over about 0.1 eV.", "A label such as Y1 counts that element's sites, in the structure's order.", "The formation energy is relative to hcp Y (ferromagnetic in r²SCAN, unlike the real metal; the moments lower that metal by about 40 meV per Y atom), ferromagnetic fcc Ni and fcc Cu.", "Our list of phases has no other structure of this formula, so none was compared."], "structure": {"cell": {"a": 3.439, "c": 17.271}, "sites": [["Y", "1a", 0, 0, 0], ["Y", "2g", 0, 0, 0.2019], ["Y", "2g", 0, 0, 0.4044], ["Ni", "1d", 0.5, 0.5, 0.5], ["Cu", "2h", 0.5, 0.5, 0.1002], ["Cu", "2h", 0.5, 0.5, 0.303]], "relaxed_in": "r²SCAN", "before_relaxation": {"source": "a calculated one from the Alexandria database", "space_group": "P4/mmm", "cell": {"a": 3.451, "c": 17.477}, "sites": [["Y", "1a", 0, 0, 0], ["Y", "2g", 0, 0, 0.2024], ["Y", "2g", 0, 0, 0.4049], ["Ni", "1d", 0.5, 0.5, 0.5], ["Cu", "2h", 0.5, 0.5, 0.1007], ["Cu", "2h", 0.5, 0.5, 0.3028]]}}, "values": {"formation_energy_eV_per_atom": -0.238, "energy_above_hull_meV_per_atom": 36, "cohesive_energy_eV_per_atom": 4.32, "band_gap_eV": 0.0, "states_at_fermi_level_per_eV_per_atom": 0.63, "unenhanced_sommerfeld_coefficient_mJ_per_K2_per_mol_of_atoms": 1.47, "density_g_per_cm3": 6.16, "volume_Å3_per_atom": 20.43, "magnetic_order": "none", "dimensions_of_bonding": 3, "is_polar": false, "nearest_neighbours_Å": {"Y–Ni": 2.94, "Y–Cu": 2.98}, "neighbours": {"Y1": "8 Cu at 2.98 Å and 6 Y (4 at 3.44 and 2 at 3.49 Å)", "Y2": "8 Cu (4 at 2.99 and 4 at 3.00 Å) and 6 Y (4 at 3.44, 1 at 3.49 and 1 at 3.50 Å)", "Y3": "4 Ni at 2.94 Å, 4 Cu at 3.00 Å and 6 Y (1 at 3.30, 4 at 3.44 and 1 at 3.50 Å)", "Ni": "8 Y at 2.94 Å and 2 Cu at 3.40 Å", "Cu1": "8 Y (4 at 2.98 and 4 at 3.00 Å) and 6 Cu (4 at 3.44, 1 at 3.46 and 1 at 3.50 Å)", "Cu2": "8 Y (4 at 2.99 and 4 at 3.00 Å), 1 Ni at 3.40 Å and 5 Cu (4 at 3.44 and 1 at 3.50 Å)"}, "shortest_distances_of_other_pairs_Å": {"Ni–Ni": 3.44}, "lowest_mixture_of_other_formulas": [{"formula": "Y4NiCu3", "space_group": "Pm", "share_of_atoms": 0.8, "formation_energy_eV_per_atom": -0.282, "structure_is_by_analogy": true}, {"formula": "YCu", "space_group": "Pnma", "share_of_atoms": 0.2, "formation_energy_eV_per_atom": -0.242, "structure_is_from": "the Materials Project"}], "energy_above_that_mixture_meV_per_atom": 36}, "notes_on_the_results": {"notes": ["The relaxed crystal is itself among the listed phases, one from Alexandria.", "No lower state came from starting with parallel or opposed spins."]}, "run_times": {"relaxation_and_ground_state": ["The learned potential PET-OMat, first guess at the structure, which DFT may not use (10 atoms): 13 s on 4 vCPUs (AMD EPYC).", "r²SCAN single point, 10 runs: from 15 s (10 atoms, 196 k-points, light settings) to 72 s (20 atoms, 81 k-points, spin-polarised, light settings) on 4 vCPUs (Intel Xeon), summing to 4.7 min.", "r²SCAN single point, 3 runs (20 atoms, spin-polarised, light settings): from 12 s (98 k-points) to 34 s (100 k-points) on 16 vCPUs, summing to 67 s.", "r²SCAN relaxation (10 atoms, 256 k-points, 4 steps): 7 s on 16 vCPUs (AMD EPYC).", "r²SCAN single point with band energies (10 atoms, 256 k-points, bands at 126 k-points): 11 s on 16 vCPUs (Intel Xeon).", "Together these used 42 vCPU-minutes."]}}